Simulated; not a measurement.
{"formula": "TaPd5Au2", "space_group": "I4/mmm", "property": "electric field gradients and quadrupole couplings", "method": {"name": "r²SCAN", "program": "our DFT code", "known_error": "These runs use's own PAW data, which differ from the ground state's."}, "notes": ["The gradients are for atoms at rest. Vzz is the tensor's principal value of largest size. A coupling is the size of eQVzz/h, for the isotope's tabulated quadrupole moment Q (Stone, IAEA, INDC(NDS)-0833, 2021). A site's number counts its element's sites in the structure's order.", "Spin–orbit coupling is left out, which can move the gradients at and beside Ta and Au. In our tests it moved some heavy elements' by next to nothing, and Bi's in Bi₂Se₃ by over half."], "caution": "Some of these results are doubtful; see the notes after them.", "values": {"sites": {"Ta": {"Vzz_1e21_V_per_m2": -5.08, "asymmetry": 0.0, "isotope": "181Ta", "quadrupole_coupling_size_MHz": 389, "highest_NQR_line_MHz": 83.4}, "Pd1": {"Vzz_1e21_V_per_m2": -11.0, "asymmetry": 0.0, "isotope": "105Pd", "quadrupole_coupling_size_MHz": 175, "highest_NQR_line_MHz": 52.5}, "Pd2": {"Vzz_1e21_V_per_m2": -6.96, "asymmetry": 0.22, "isotope": "105Pd", "quadrupole_coupling_size_MHz": 111, "highest_NQR_line_MHz": 33.0}, "Au": {"Vzz_1e21_V_per_m2": 1.75, "asymmetry": 0.0, "Vzz_axis": "along c", "isotope": "197Au", "quadrupole_coupling_size_MHz": 23.2, "highest_NQR_line_MHz": 11.6}}}, "structure": {"cell": {"a": 3.993, "c": 15.794}, "sites": [["Ta", "2a", 0, 0, 0], ["Pd", "2b", 0, 0, 0.5], ["Pd", "8g", 0, 0.5, 0.1176], ["Au", "4e", 0, 0, 0.2543]], "relaxed_in": "r²SCAN", "starting_structure": "a calculated one from the Alexandria database"}, "ground_state": {"method": "r²SCAN", "program": "our DFT code", "energy_above_hull_meV_per_atom": 0, "magnetic_order": "none"}, "notes_on_the_results": {"notes": ["By Löwdin's projections in our DFT code, Au's d orbitals hold 9.75 electrons, and dxy + dx²−y² − (dxz + dyz)/2 − dz² is 0.00, with z along the axis of Vzz. These counts move charge from anions to cations, so they compare only between sites with like neighbours, and to about 0.03 electron. A positive imbalance makes Vzz more positive, but uneven p orbitals, which aren't counted, often outweigh it.", "The gradient at Pd1 and Pd2 is what is left of large parts that cancel. In our repeats of gradients over 0.3 × 10²¹ V/m² that passed our other checks, our DFT code's and VASP's sizes differed by over a quarter at 3 of 36 sites of Pd.", "The gradient at Au is less sure than the known error says. Those of linear gold(I) were 11 to 38% too small, and those of square-planar gold(III) up to 1.9 mm/s off, most of all where the measured one is near zero.", "At Ta, Pd1 and Pd2, a coarser mesh of k-points may change the gradient by up to a quarter, or by 0.04 × 10²¹ V/m² where it is small."]}, "run_times": {"this_property": ["Our DFT code, r²SCAN single point with electric field gradients (8 atoms, 3,087 k-points): 80 s on 4 vCPUs (Intel Xeon).", "Our DFT code, r²SCAN single point with electric field gradients on a coarser k-mesh as a check (8 atoms, 1,600 k-points): 49 s on 4 vCPUs (Intel Xeon).", "Our DFT code, r²SCAN single point (8 atoms, 800 k-points): 25 s on 4 vCPUs (AMD EPYC).", "Together these used 10 vCPU-minutes."]}}